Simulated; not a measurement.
{"formula": "K2Sr2NpO6", "space_group": "C2/m", "property": "electric field gradients and quadrupole couplings", "method": {"name": "r²SCAN+U (U = 1 eV on Np)", "program": "dft", "known_error": "In our tests on 74 crystals, none a known magnet or with a U, 83 quadrupole couplings lay typically 10% from the measured ones, but small ones can be far off, and in four salts with nearly degenerate d orbitals Fe's Mössbauer splittings were mostly 1.6 to 3 times too large."}, "notes": ["The gradients are for atoms at rest. Vzz is the tensor's principal value of largest size. A coupling is the size of eQVzz/h, for the isotope's tabulated quadrupole moment Q (Stone, IAEA, INDC(NDS)-0833, 2021). A site's number counts its element's sites in the structure's order.", "Spin–orbit coupling is left out, which can move the gradients at and beside Np. In our tests it moved some heavy elements' by next to nothing, and Bi's in Bi₂Se₃ by over half.", "The gradients are those of the magnetic state, whose order, uneven filling of the orbitals or slight distortion can give a site a gradient or an asymmetry that the structure's symmetry forbids. Where it makes a site's atoms differ, the largest is given. An NQR line leaves out the hyperfine field of that order, which would split it.", "The remaining notes are on the crystal's structure and ground state.", "The ground state's moments on neptunium are the spins alone, without the orbital moments that spin–orbit coupling brings. The real moments on neptunium, and their order, may be quite different, or they may vanish.", "With spin–orbit coupling a gap in r²SCAN+U is usually too narrow, so it needn't be nearer the real one than the gap without.", "r²SCAN+U can choose the wrong magnetic order, or give one to a crystal that really has none."], "caution": "The crystal's structure or ground state is in some doubt; see the notes after the results.", "values": {"sites": {"K": {"Vzz_1e21_V_per_m2": -3.04, "asymmetry": 0.16, "Vzz_axis": "along c", "isotope": "39K", "quadrupole_coupling_size_MHz": 4.43, "highest_NQR_line_MHz": 2.22}, "Sr": {"Vzz_1e21_V_per_m2": 8.74, "asymmetry": 0.2, "isotope": "87Sr", "quadrupole_coupling_size_MHz": 64.5, "highest_NQR_line_MHz": 10.7}, "Np": {"Vzz_1e21_V_per_m2": null}, "O1": {"Vzz_1e21_V_per_m2": 2.42, "asymmetry": 0.13, "isotope": "17O", "quadrupole_coupling_size_MHz": 1.5, "highest_NQR_line_MHz": 0.448}, "O2": {"Vzz_1e21_V_per_m2": 2.85, "asymmetry": 0.17, "isotope": "17O", "quadrupole_coupling_size_MHz": 1.77, "highest_NQR_line_MHz": 0.527}}}, "structure": {"cell": {"a": 6.316, "b": 10.597, "c": 6.559, "beta": 107.88}, "sites": [["K", "4g", 0, 0.1677, 0], ["Sr", "4h", 0, 0.3375, 0.5], ["Np", "2c", 0, 0, 0.5], ["O", "4i", 0.213, 0, 0.3153], ["O", "8j", 0.195, 0.1458, 0.6788]], "relaxed_in": "r²SCAN+U (U = 1 eV on Np)", "starting_structure": "a calculated one from the Alexandria database"}, "ground_state": {"method": "r²SCAN+U", "program": "dft", "energy_above_hull_meV_per_atom": 25, "magnetic_order": "ferromagnetic", "kind_of_order_is_decided_in_this_method": false}, "notes_on_the_results": {"notes": ["In 10²¹ V/m², Vzz comes out as +29.8 (asymmetry 0.47) at Np. That isn't given as a value, since the f shell may be partly filled, and this calculation can't be relied on for which of its orbitals are filled.", "The remaining notes are on the crystal's structure and ground state.", "The magnetic order is undecided, since the lowest states are too close to rank with confidence.", "The electrons with a U may settle in several states, and this is the lowest that a search found in this cell."]}, "run_times": {"this_property": ["r²SCAN+U single point with electric field gradients (11 atoms, 192 k-points, spin-polarised): 27 s on 16 vCPUs (Intel Xeon)."]}}